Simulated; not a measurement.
{"material": "amorphous SiO₂/largely crystalline HfO₂ with an oxide layer of Nd", "family": "dipole layers between amorphous silica and largely crystalline hafnia", "design": {"dopant": "Nd", "codopant": null, "share": 50}, "added_cations_1e14_per_cm2": {"Nd": 7.26}, "method": "Learned potentials made this structure. NEP89 quenched the two films, and PET-MAD relaxed them, and then, with every mass set to 25 u, melted the middle of the stack at 5000 K, held it at 3200 K for 4.5 ps, cooled it to 1400 K in 9 ps and then to 100 K, and relaxed it. r²SCAN in our DFT code at 500 eV (PAW, Γ point, dipole correction) then relaxed it for up to 12 steps, towards 0.12 eV/Å. Atoms tagged 0 stayed where the potentials put them, and those tagged 2 moved as one body. The undoped stacks' and crystalline oxides' values were calculated beforehand in our DFT code, with the same PAW files. A threshold shift is the vacuum step of a blank, which is the same stack with a layer of HfO₂, less this stack's. The learned potential is poor for open 4f shells, so it melted La in place of Nd, and only the DFT relaxation tells the two apart. There Nd is trivalent, with its 4f electrons held in the core, so their levels are left out of the gap.", "check_against_measurements": "This method missed its check: for six elements, differences between mean shifts were 0.32 V off, where 0.25 was allowed and predicting no change gives 0.44. That supports a large change's direction, and not its size. The other quantities are unchecked. No measured shift was compared for Nd.", "limits": "There is no silicon channel, gate metal or fixed charge, and the layer was put at the interface by hand. The potentials have no explicit long-range electrostatics. PET-MAD's energies favour large dipoles more than r²SCAN's do, so it probably exaggerates differences between layers. The slab's free faces can set its gap. The melt's height is fixed by an assumed volume for each oxide, which the added thickness mostly repeats.", "note": "This is one small glass. Its step scatters from glass to glass by 0.6 to 1.2 V, depending on the layer, so only the mean of many is a prediction. A state's shares are as our DFT code divides it among the atoms, and another division would give other shares.", "caution": "Some of these results are doubtful; see the notes after them.", "zero_of_the_shifts": "The blank only adds HfO₂ to HfO₂, which should shift nothing, yet its vacuum step lies 0.26 ± 0.05 V from that of the stack with no layer, for an unknown cause. So the zero of these shifts is unsure by about that much, and those from the blank were mostly more negative than the measured ones.", "threshold_shift_of_all_cells_V": {"mean": -0.508, "standard_error": 0.069, "cells": 127, "mean_from_the_stack_with_no_layer": -0.242}, "r2SCAN": {"vacuum_step_hafnia_less_silica_eV": -2.506, "slab_gap_eV": 3.658, "highest_filled_state_shares": {"Si": 0.03, "O": 0.95, "Hf": 0.0, "Nd": 0.01}, "lowest_empty_state_shares": {"Si": 0.0, "O": 0.4, "Hf": 0.6, "Nd": 0.01}, "threshold_shift_V": 0.728, "largest_force_left_eV_per_angstrom": 0.058, "dopants": {"Nd": {"effective_coordination_number": 5.41, "oxygen_bond_angstrom": 2.373, "share_of_its_oxygens_on_Si": 0.54, "share_of_its_oxygens_on_Hf": 0.54}}, "Si_O_Si_bridges": 37, "oxygens_on_one_Si": 22, "O_O_bonds": 0}, "structure_from_the_learned_potentials": {"cell_angstrom": [10.5, 10.5, 30.0], "elements": "Si O O Si O O O O O O O O O O Si O O O O Si O Si O Si O O O Si O O Si O Si Si O O O O O Si O O Si Si Si Si Si O O O O O O Si Si O O O Si Si Si Si O O O O O O Si Si O O O O O Hf O O Hf Hf O O O Hf Hf O Hf O Hf O O Hf O O O O O O O O O O Hf Hf O Hf O Hf Hf Hf O O Hf O O O O O O O O Hf O O O O O O Hf O O Hf O Hf Hf O Hf O Hf Hf Hf O O O O O O O Nd Nd O Nd Nd Nd Nd O Nd O O O O O Nd O", "tags": "01100000110010110111111101010010011001101110101111100110110000110000011012222112121222122211122222122121112111112111221112112121122211112221212211111111111111111111", "positions_angstrom": [[5.218, 5.362, 8.257], [2.896, 8.182, 14.369], [8.551, 3.664, 9.553], [4.324, 3.213, 6.368], [1.137, 1.319, 6.184], [6.629, 0.207, 6.386], [0.399, 10.289, 8.338], [4.559, 6.758, 7.698], [2.935, 4.518, 10.194], [2.625, 3.861, 13.415], [2.836, 3.386, 5.726], [2.194, 7.564, 6.914], [9.045, 6.205, 10.344], [7.838, 1.337, 8.504], [1.793, 3.578, 9.558], [8.228, 2.097, 16.213], [4.456, 1.588, 6.497], [9.013, 8.884, 10.08], [0.719, 5.78, 13.493], [7.759, 0.891, 15.166], [5.508, 5.378, 9.828], [4.383, 9.853, 9.722], [3.729, 0.197, 10.89], [6.599, 1.439, 12.356], [0.028, 6.51, 5.766], [0.682, 1.068, 12.674], [10.154, 7.907, 7.919], [8.808, 7.638, 11.108], [5.563, 3.87, 5.492], [4.366, 4.037, 7.791], [0.177, 2.001, 11.498], [4.326, 9.26, 6.545], [7.028, 4.199, 6.194], [9.46, 4.959, 9.371], [0.979, 8.276, 10.126], [3.38, 8.829, 8.91], [7.637, 2.713, 6.402], [7.368, 7.783, 11.832], [5.511, 8.828, 10.355], [1.472, 2.885, 6.462], [5.146, 8.639, 13.02], [0.146, 7.953, 15.015], [10.12, 6.975, 13.852], [0.607, 7.782, 6.596], [1.616, 4.601, 14.4], [0.201, 0.11, 6.717], [1.819, 0.141, 17.396], [7.614, 1.681, 13.686], [9.986, 3.372, 12.034], [8.824, 10.207, 15.121], [9.904, 7.601, 12.356], [1.792, 2.91, 8.054], [9.182, 0.542, 6.405], [4.161, 7.504, 13.636], [8.298, 2.096, 9.85], [9.522, 5.233, 7.815], [7.193, 2.188, 11.042], [1.528, 2.372, 10.614], [10.381, 8.952, 9.151], [7.81, 1.194, 6.902], [5.103, 0.162, 6.938], [3.623, 8.076, 7.484], [0.538, 4.684, 9.736], [9.608, 1.356, 10.432], [5.194, 0.178, 8.546], [0.514, 9.245, 5.881], [6.644, 5.122, 7.489], [0.252, 3.848, 5.989], [9.777, 5.136, 6.228], [6.17, 8.901, 11.801], [0.354, 0.15, 16.76], [8.309, 4.967, 5.506], [5.398, 2.1, 17.45], [5.458, 8.433, 22.683], [5.46, 5.714, 22.499], [1.962, 6.968, 24.081], [1.961, 5.715, 22.499], [10.368, 6.642, 20.0], [8.95, 5.197, 20.237], [5.456, 1.713, 24.072], [5.285, 7.523, 19.629], [3.706, 0.42, 24.437], [2.241, 7.524, 19.937], [7.207, 9.551, 22.969], [0.209, 4.306, 22.986], [1.956, 3.188, 22.69], [1.76, 5.566, 20.293], [7.205, 2.86, 24.506], [8.955, 1.713, 24.075], [8.958, 3.191, 22.694], [7.275, 9.698, 20.621], [6.826, 5.998, 14.985], [7.793, 8.02, 16.994], [7.207, 8.115, 24.503], [1.952, 0.464, 22.486], [8.962, 5.719, 22.505], [8.955, 0.466, 22.486], [1.96, 8.435, 22.682], [1.628, 4.434, 18.643], [0.206, 2.86, 24.508], [5.456, 0.462, 22.485], [5.21, 2.176, 12.598], [3.708, 4.303, 22.979], [4.705, 0.526, 16.427], [9.106, 9.423, 18.71], [5.667, 5.667, 20.324], [3.71, 8.116, 24.502], [8.934, 0.455, 20.187], [2.217, 7.462, 16.133], [0.471, 8.431, 19.446], [5.784, 4.471, 18.714], [3.76, 2.428, 19.794], [5.459, 6.967, 24.082], [7.586, 1.716, 19.271], [8.843, 4.154, 18.505], [7.196, 4.409, 20.934], [7.205, 0.418, 24.442], [3.712, 5.672, 24.454], [6.344, 0.206, 15.459], [3.474, 7.182, 17.567], [3.725, 5.017, 20.645], [3.709, 9.551, 22.965], [6.986, 4.567, 16.244], [1.854, 9.969, 18.904], [7.209, 5.672, 24.459], [3.034, 9.686, 16.815], [8.959, 8.438, 22.691], [7.612, 6.697, 19.761], [9.522, 8.981, 16.504], [5.459, 3.187, 22.687], [0.216, 5.672, 24.462], [1.955, 1.713, 24.074], [10.323, 1.653, 19.404], [3.731, 8.667, 18.984], [7.135, 3.226, 17.784], [0.224, 4.305, 20.924], [0.21, 9.553, 22.967], [0.204, 0.418, 24.442], [8.961, 6.97, 24.087], [7.085, 8.444, 18.887], [7.208, 4.305, 22.984], [0.083, 9.79, 20.882], [3.706, 2.861, 24.503], [0.213, 8.116, 24.501], [5.02, 6.739, 14.79], [6.76, 10.362, 12.126], [3.792, 9.85, 20.723], [0.649, 7.995, 17.444], [8.898, 3.747, 13.847], [4.916, 4.5, 11.775], [8.782, 6.284, 14.427], [5.474, 1.03, 20.159], [1.73, 6.482, 11.123], [2.977, 1.249, 12.871], [1.884, 1.446, 20.41], [2.282, 1.685, 17.587], [0.071, 2.843, 17.394], [0.446, 3.696, 15.123], [5.419, 9.748, 18.288], [3.709, 6.532, 12.413], [2.227, 5.52, 15.619], [6.734, 4.861, 13.425], [3.684, 3.789, 17.892], [3.638, 1.283, 15.073]]}, "structure_after_r2SCAN": {"cell_angstrom": [10.5, 10.5, 30.0], "elements": "Si O O Si O O O O O O O O O O Si O O O O Si O Si O Si O O O Si O O Si O Si Si O O O O O Si O O Si Si Si Si Si O O O O O O Si Si O O O Si Si Si Si O O O O O O Si Si O O O O O Hf O O Hf Hf O O O Hf Hf O Hf O Hf O O Hf O O O O O O O O O O Hf Hf O Hf O Hf Hf Hf O O Hf O O O O O O O O Hf O O O O O O Hf O O Hf O Hf Hf O Hf O Hf Hf Hf O O O O O O O Nd Nd O Nd Nd Nd Nd O Nd O O O O O Nd O", "tags": "01100000110010110111111101010010011001101110101111100110110000110000011012222112121222122211122222122121112111112111221112112121122211112221212211111111111111111111", "positions_angstrom": [[5.218, 5.362, 8.257], [2.84, 7.996, 14.157], [8.58, 3.622, 9.532], [4.324, 3.213, 6.368], [1.137, 1.319, 6.184], [6.629, 0.207, 6.386], [0.399, 10.289, 8.338], [4.559, 6.758, 7.698], [2.902, 4.441, 10.215], [2.535, 3.608, 13.236], [2.836, 3.386, 5.726], [2.194, 7.564, 6.914], [8.883, 6.179, 10.237], [7.838, 1.337, 8.504], [1.732, 3.546, 9.57], [8.228, 1.868, 15.947], [4.456, 1.588, 6.497], [8.992, 8.882, 10.033], [0.771, 5.637, 13.256], [7.739, 0.695, 14.867], [5.498, 5.368, 9.821], [4.408, 9.815, 9.696], [3.771, 0.136, 10.885], [6.475, 1.405, 12.207], [0.028, 6.51, 5.766], [0.6, 1.02, 12.673], [10.154, 7.907, 7.919], [8.775, 7.605, 11.003], [5.563, 3.87, 5.492], [4.366, 4.037, 7.791], [0.054, 1.968, 11.532], [4.326, 9.26, 6.545], [7.028, 4.199, 6.194], [9.434, 4.944, 9.356], [0.988, 8.273, 10.103], [3.38, 8.829, 8.91], [7.637, 2.713, 6.402], [7.392, 7.786, 11.818], [5.508, 8.73, 10.275], [1.472, 2.885, 6.462], [5.14, 8.545, 12.941], [0.158, 7.786, 14.735], [10.124, 6.772, 13.612], [0.607, 7.782, 6.596], [1.518, 4.388, 14.175], [0.201, 0.11, 6.717], [1.75, -0.108, 17.058], [7.562, 1.599, 13.484], [9.865, 3.336, 12.051], [8.76, 9.977, 14.788], [9.935, 7.466, 12.17], [1.792, 2.91, 8.054], [9.182, 0.542, 6.405], [4.181, 7.375, 13.518], [8.242, 2.087, 9.848], [9.522, 5.233, 7.815], [7.027, 2.234, 10.929], [1.383, 2.33, 10.59], [10.381, 8.952, 9.151], [7.81, 1.194, 6.902], [5.103, 0.162, 6.938], [3.623, 8.076, 7.484], [0.516, 4.713, 9.768], [9.463, 1.284, 10.521], [5.194, 0.178, 8.546], [0.514, 9.245, 5.881], [6.644, 5.122, 7.489], [0.252, 3.848, 5.989], [9.777, 5.136, 6.228], [6.154, 8.84, 11.722], [0.292, -0.101, 16.411], [8.309, 4.967, 5.506], [5.301, 1.845, 17.166], [5.34, 8.102, 22.275], [5.341, 5.383, 22.09], [1.844, 6.638, 23.672], [1.842, 5.384, 22.09], [10.252, 6.349, 19.648], [8.846, 4.894, 19.86], [5.338, 1.382, 23.664], [5.202, 7.28, 19.274], [3.588, 0.089, 24.028], [2.122, 7.253, 19.588], [7.089, 9.22, 22.561], [0.09, 3.975, 22.578], [1.838, 2.857, 22.282], [1.629, 5.283, 19.884], [7.087, 2.529, 24.098], [8.837, 1.382, 23.666], [8.84, 2.86, 22.285], [7.166, 9.373, 20.24], [6.843, 6.004, 14.919], [7.666, 7.683, 16.541], [7.089, 7.784, 24.094], [1.834, 0.134, 22.077], [8.844, 5.388, 22.097], [8.837, 0.135, 22.078], [1.842, 8.104, 22.274], [1.471, 4.161, 18.244], [0.088, 2.529, 24.1], [5.338, 0.131, 22.076], [5.114, 2.145, 12.552], [3.59, 3.972, 22.571], [4.666, 0.26, 16.118], [8.971, 9.144, 18.297], [5.575, 5.408, 19.913], [3.592, 7.786, 24.093], [8.826, 0.178, 19.794], [2.131, 7.18, 15.84], [0.36, 8.126, 19.087], [5.687, 4.275, 18.278], [3.688, 2.102, 19.599], [5.341, 6.636, 23.673], [7.456, 1.428, 18.958], [8.785, 3.818, 18.167], [7.077, 4.115, 20.529], [7.087, 0.088, 24.033], [3.593, 5.341, 24.045], [6.317, 0.028, 15.161], [3.369, 6.889, 17.292], [3.617, 4.754, 20.119], [3.591, 9.22, 22.557], [7.086, 4.38, 15.952], [1.725, 9.682, 18.553], [7.091, 5.341, 24.051], [2.994, 9.433, 16.555], [8.841, 8.107, 22.283], [7.511, 6.396, 19.331], [9.456, 8.739, 16.15], [5.34, 2.856, 22.279], [0.098, 5.341, 24.054], [1.837, 1.382, 23.665], [10.237, 1.351, 19.084], [3.62, 8.388, 18.614], [7.053, 2.986, 17.438], [0.112, 4.003, 20.533], [0.092, 9.222, 22.559], [0.085, 0.087, 24.034], [8.843, 6.639, 23.679], [6.982, 8.15, 18.5], [7.09, 3.974, 22.576], [-0.035, 9.487, 20.501], [3.588, 2.53, 24.094], [0.095, 7.785, 24.093], [5.006, 6.684, 14.739], [6.664, 10.341, 11.971], [3.657, 9.573, 20.349], [0.537, 7.706, 17.127], [8.673, 3.657, 13.82], [4.904, 4.408, 11.705], [8.814, 6.087, 14.234], [5.39, 0.66, 19.774], [1.774, 6.441, 11.038], [2.861, 1.234, 12.689], [1.799, 1.032, 20.02], [2.17, 1.435, 17.353], [0.011, 2.579, 17.084], [0.298, 3.581, 14.929], [5.346, 9.494, 17.948], [3.756, 6.375, 12.316], [2.209, 5.253, 15.384], [6.66, 4.913, 13.303], [3.588, 3.447, 17.759], [3.51, 1.002, 14.856]]}, "notes_on_the_results": {"known_limit": "Where our DFT code holds a lanthanide's 4f shell in the core, it uses pslibrary's PAW files with an added f projector. That projector was set by agreement with VASP, so a repeat in VASP isn't wholly independent. "}, "run_times": ["melt and quench of 2 cells with the learned potential PET-MAD, 64 runs (164 atoms): 2,869 to 5,592 s each on 4 vCPUs (AMD EPYC, Intel Xeon).", "r²SCAN relaxation in our DFT code, 127 runs (164 atoms): 146 to 1,504 s each on 16 vCPUs (AMD EPYC, Intel Xeon).", "HSE06 single point in our DFT code, 4 runs (164 atoms): 504 to 680 s each on 16 vCPUs (AMD EPYC, Intel Xeon)."]}